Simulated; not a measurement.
{"formula": "KErTe4", "space_group": "P4/nbm", "property": "relaxed structure and formation energy", "method": {"name": "r²SCAN+rVV10", "program": "our DFT code"}, "notes": ["A learned potential took the relaxation's first steps, and DFT finished it. No distortion of lower symmetry was looked for, except any that an order of spins or orbitals brings, so the crystal may be unstable against one.", "The values with spin–orbit coupling rest on a further run, with no atom moved. All the others leave it out. In our tests on six compounds, our DFT code and VASP differed by 0.01 eV per atom on average in the coupling's effect on the formation energy.", "The hull is built from a list of measured and predicted phases of these elements, in the same method. Most of those were relaxed by a learned potential and then loosely by DFT, which in a few left the potential's cell as it was.", "The formation energy is relative to bcc K, hcp Er (taken without spin, though weak 5d moments would lower that metal by about 20 meV per atom in r²SCAN with 4f frozen) and trigonal Te.", "Our list of phases has no other structure of this formula, so none was compared.", "Er is calculated as trivalent, with its 4f electrons held in the core, so their moment and levels are left out. Its PAW file is pslibrary's, regenerated with an added f projector that was set by agreement with VASP.", "Holding 4f in the core leaves false steps in formation energy from one lanthanide to the next. The energy above the hull mostly cancels these steps. A frozen 4f shell overstates the lanthanides' contraction. In our r²SCAN tests against measured cells, insulators' volumes were typically 2% too large with Pr or Nd and 1 to 2% too small with Dy to Tm, against 0.5% too large with Y, La or Lu.", "Without spin–orbit coupling, a narrow gap in r²SCAN+rVV10 of a compound of Sb, Te, Hg or Tl can be too wide as well as too narrow.", "Its values with spin–orbit coupling are our DFT code's without it, plus the changes that VASP finds in r²SCAN, since our DFT code can't add it with our PAW files that hold 4f electrons in the core."], "caution": "Some of these results are doubtful; see the notes after them.", "values": {"formation_energy_eV_per_atom": -1.082, "energy_above_hull_meV_per_atom": 10, "band_gap_eV": 0.28, "gap_is_direct": false, "least_direct_gap_eV": 1.26, "density_g_per_cm3": 6.01, "volume_Å3_per_atom": 33.03, "magnetic_order_without_4f_moments": "none", "formation_energy_with_spin_orbit_eV_per_atom": -1.07, "band_gap_with_spin_orbit_eV": 0.23, "least_direct_gap_with_spin_orbit_eV": 1.19, "dimensions_of_bonding": 3, "is_polar": false, "nearest_neighbours_Å": {"Te–Te": 2.8, "Er–Te": 3.17, "K–Te": 3.6}, "neighbours": {"K": "8 Te at 3.60 Å", "Er": "8 Te at 3.17 Å [ErTe₈ square antiprism]", "Te": "1 Te at 2.80 Å, 2 Er at 3.17 Å and 2 K at 3.60 Å"}, "lowest_mixture_of_other_formulas": [{"formula": "KErTe2", "space_group": "R-3m", "share_of_atoms": 0.667, "formation_energy_eV_per_atom": -1.638, "structure_is_from": "the Materials Project"}, {"formula": "Te", "share_of_atoms": 0.333}], "energy_above_that_mixture_meV_per_atom": 10}, "structure": {"origin_choice": 2, "cell": {"a": 6.79, "c": 8.595}, "sites": [["K", "2a", 0.25, 0.25, 0], ["Er", "2b", 0.25, 0.25, 0.5], ["Te", "8m", 0.1041, 0.8959, 0.2895]], "relaxed_in": "r²SCAN+rVV10", "before_relaxation": {"source": "a calculated one, made by putting other elements into a structure from the Materials Project or the Crystallography Open Database and relaxing it with the learned potential PET-OMat", "space_group": "P4/nbm", "origin_choice": 2, "cell": {"a": 6.838, "c": 8.924}, "sites": [["K", "2a", 0.25, 0.25, 0], ["Er", "2b", 0.25, 0.25, 0.5], ["Te", "8m", 0.1032, 0.8968, 0.2959]]}}, "notes_on_the_results": {"notes": ["With a gap as narrow as this crystal's, r²SCAN+rVV10 can put the wrong valley lowest, as it does in Ge.", "Through its 8 Te, Er shares edges with 4 Er. That count leaves out K.", "The relaxed crystal is itself among the listed phases, one built by analogy with a form of KGdTe₄.", "No moments survive from a start with parallel spins.", "The band gap is indirect, from Γ to a point near k = (0.29, 0.29, 0). The least direct gap lies at Γ. Here k is in the reciprocal axes of the conventional cell.", "In VASP's r²SCAN, the gap with spin–orbit coupling is 0.23 eV, against 0.28 eV without it."], "on_the_method": {"known_error": "On compounds with a large volume per atom in our tests, it missed measured formation enthalpies by 0.06 eV per atom and volumes by 1.7% on average. Its competing phases and elements may have used any of our builds. Put on one zero, their energies agreed within 0.13 meV per atom in nine of ten, but about one magnetic run in fifty ended in another state."}}, "run_times": {"relaxation_and_ground_state": ["The learned potential PET-OMat, first guess at the structure, which DFT may not use (12 atoms): 9 s on 4 vCPUs (Intel Xeon).", "Our DFT code, r²SCAN+rVV10 single point, 5 runs (12 atoms): from 11 s (36 k-points, light settings) to 28 s (128 k-points) on 4 vCPUs (Intel Xeon), summing to 1.8 min.", "Our DFT code, r²SCAN+rVV10 relaxation (12 atoms, 54 k-points, 6 steps): 10 s on 16 vCPUs (Intel Xeon).", "Our DFT code, r²SCAN+rVV10 single point with band energies (12 atoms, 64 k-points, bands at 43 k-points): 17 s on 16 vCPUs (Intel Xeon).", "Our DFT code, r²SCAN+rVV10 single point with band energies, 2 runs (12 atoms, 64 k-points): 24 s (bands at 17 k-points) and 24 s (bands at 11 k-points) on 4 vCPUs (Intel Xeon)."]}}